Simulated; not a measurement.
{"what": "The least recoil energy that knocks CuCl off a surface, as in sputtering and in the ion step of plasma atomic layer etching", "surface": "bare Cu(111), then modified (added Cl: 1 in the cell, or 1.5 per nm²)", "kick": "It's given to the group CuCl, led by its Cu, with ligands that it shared with its neighbours, along the outward normal. All its atoms get the same velocity, whereas a real collision usually hits one. Of a recoil of the Cu alone, only 64% would be the motion of the group as a whole, so its threshold could be quite different.", "series": "Other records change the material, its ending, the modifier, its coverage, the kicked atoms or the angle.", "method": "Born–Oppenheimer molecular dynamics in plane-wave PAW DFT, with r²SCAN in VASP, a cutoff of 400 eV and no dipole correction. It has a shifted 2×2 mesh, Gaussian smearing of 0.2 eV, whose free energy it follows, and the PAW files Cl and Cu.", "search": "The kicked atoms are given one common velocity, and the rest start still, at 0 K. Velocity Verlet moves them on VASP's forces, with no thermostat and a time step that keeps each move under about 0.1 Å. As bonds stretch, the electrons are solved again from spin-polarised starts, and a lower state is taken. A trial near the threshold then goes back to about where that state became the lower. The energy that it still gains is added to the outward motion of the kicked atoms and their ligands. A trial ends once the leading atom has turned back, or has come clear, with whatever it carries, by 2.5 Å more than the covalent radii's sum and at least 4 Å, or by 0.8 Å less once it's over the whole slab and pulled by under 0.2 eV/Å. One that does neither in 1.6 ps or 700 steps, or that nears the slab's next image, counts as not leaving. One that is clear counts as leaving if it has energy to spare. That is its kinetic energy along the normal, less the binding that remains and the numerical drift of the total energy, of which a hot molecule, or one with atoms that weren't kicked, is charged only its rise's share. The binding comes from the slab and the fragment calculated apart, each neutral and as it stands. Kicks are tried until one that takes it off and one that doesn't lie within 6%. That assumes that a stronger kick never does less, which can fail where the atom runs into others or can take them with it. Where that seemed likely, a weaker kick was tried too.", "limits": "This is one site and one direction, and counts only the first flight. What leaves is taken to be neutral, and the electrons stay in their lowest state that was found. Their total spin is free to change, which a real flight may be too quick for, and would then cost more. There are no vibrations, which would spread the threshold, and no spin–orbit coupling, which would lower it for a heavy open-shell atom. It isn't the ion energy at which sputtering begins, since an ion passes on only part of its energy, and that has to be turned outwards.", "check_against_measurements": "Three thresholds in r²SCAN were checked against electron-beam damage. A threshold's largest part is the energy to free an atom, which was checked by 24 elements' cohesive energies, without zero-point or spin–orbit terms. In r²SCAN those are a mean of 0.36 eV (6%) off, and the differences between elements 0.51 eV (25%), of which 94% have the right sign. The three thresholds meet the marks that were set beforehand, but those differences miss theirs, of 20%, so a comparison between elemental solids is rough. Cu's own cohesive energy is 3.86 eV, 10.7% over the measured one (Kittel, 2005). Its bonds to other elements weren't checked.", "slab": "Cu₆₀Cl, over 66 Å². The slab was cut from the bulk crystal, with 5 atomic layers. The lowest 2 are held at the bulk's places. The modified layer is the lowest, in r²SCAN+rVV10 in our DFT code, of those that learned potentials proposed after 7,820 trial structures. A plasma leaves a layer that is less ordered, and often thicker. Its lattice is r²SCAN+rVV10's, from our DFT code. Its free atoms were relaxed in r²SCAN in VASP, to a largest force of 0.04 eV/Å.", "threshold_in_r²SCAN": {"eV": 4.72, "between_eV": [4.597, 4.85], "found": "as the middle of those two kicks, to within 2.7%", "the_Cu_leaves_just_above_it_as": "CuCl", "ratio_to_the_frozen_removal_energy": 0.96}, "the_kicked_atoms": {"about": "In r²SCAN, before the kick. Bonds are judged by distance, up to 1.25 times the covalent radii's sum, but none is counted between a compound's cations, and only one for an H on a non-metal. Bader's charges scatter by about 0.1 e between like atoms.", "kicked_mass_Da": 99.0, "depth_of_the_Cu_under_the_highest_atom_Å": 1.84, "bonds_to_the_rest_Å": {"Cu–Cu": [2.48, 2.48, 2.5, 2.55, 2.55, 2.56, 2.56, 2.6, 2.6], "Cl–Cu": [2.37, 2.37]}, "bonds_within_the_group_Å": {"Cu–Cl": [2.38]}, "Bader_charges_e": {"the_kicked_Cu": 0.13, "the_whole_group": -0.42, "mean_of_the_atoms_that_hold_it": {"Cu": 0.03}}}, "frozen_removal_energy": {"about": "The energy to take the kicked atoms far away with every atom frozen, theirs and the slab's, as single points on the r²SCAN structure. The slab and the free atoms are each neutral, and each the lowest that a few starting spins led to. The other methods start from r²SCAN's electronic states, and only rVV10 has long-range dispersion. Nothing relaxes, so it's more than a desorption energy.", "eV": {"r²SCAN": 4.9, "r²SCAN+rVV10": 5.31, "PBEsol": 5.12, "RPBE": 3.3}, "the_methods": "agree that it costs energy", "spread_eV": 2.01, "spread_%_of_r²SCAN's": 41.0, "moments_in_r²SCAN_μB": {"free CuCl": 0, "the slab that is left": 0.0}}, "trials_in_r²SCAN": [{"kick_eV": 4.597, "outcome": "the Cu turned back", "after_fs": 413, "steps_calculated": 100, "highest_rise_of_the_group's_centre_Å": 3.7, "drift_of_the_total_energy_%_of_the_kick": 1.2}, {"kick_eV": 4.85, "outcome": "CuCl leaves", "after_fs": 257, "steps_calculated": 66, "highest_rise_of_the_group's_centre_Å": 3.93, "kinetic_energy_along_the_normal_eV": 0.2, "binding_that_remains_eV": 0.13, "spare_eV": 0.05, "drift_of_the_total_energy_%_of_the_kick": 0.6}, {"kick_eV": 7.156, "outcome": "CuCl leaves", "after_fs": 146, "steps_calculated": 51, "highest_rise_of_the_group's_centre_Å": 4.11, "kinetic_energy_along_the_normal_eV": 2.57, "binding_that_remains_eV": 0.1, "spare_eV": 2.43, "drift_of_the_total_energy_%_of_the_kick": 0.7}], "the_slowest_flight_that_left": {"about": "In r²SCAN, after the kick of 4.85 eV. The rise, the kinetic energy and the pull are along the normal, for the centre of mass of the kicked atoms with any ligands that hung on them, less any that have broken away. Their moment is that within the PAW spheres, which hold only part of it.", "columns": ["fs", "rise_Å", "kinetic_energy_eV", "the_cell's_potential_energy_eV", "pull_back_eV_per_Å", "moment_μB"], "rows": [[16.97, 0.51, 4.27, 0.55, 1.61, 0.0], [35.24, 1.01, 3.47, 1.24, 1.67, 0.0], [57.7, 1.56, 2.6, 2.06, 1.54, 0.0], [81.33, 2.04, 1.84, 2.86, 1.43, 0.0], [110.09, 2.53, 1.16, 3.63, 1.15, 0.0], [150.28, 3.05, 0.64, 4.0, 0.81, 0.0], [199.4, 3.52, 0.34, 4.29, 0.51, 0.0]], "hardest_pull_eV_per_Å": 1.67, "at_a_rise_of_Å": 1.01, "as_CuCl_comes_clear": {"angle_from_the_normal_deg": 8, "kinetic_energy_of_its_sideways_motion_eV": 0.0, "kinetic_energy_of_its_rotation_and_vibration_eV": 0.23, "kinetic_energy_of_the_slab_eV": 0.11, "largest_move_of_an_atom_of_the_slab_Å": 0.17}}, "tests_of_the_method": {"The frozen removal energy in r²SCAN on a shifted 4×4 mesh": {"eV": 4.94, "difference_eV": 0.04, "difference_%": 0.8}}, "structure": {"about": "In Å, with atoms counted from 0.", "cell": [[8.721, 0.0, 0.0], [-4.36, 7.553, 0.0], [0.0, 0.0, 24.0]], "symbols": ["Cu", "Cu", "Cu", "Cu", "Cu", "Cu", "Cu", "Cu", "Cu", "Cu", "Cu", "Cu", "Cu", "Cu", "Cu", "Cu", "Cu", "Cu", "Cu", "Cu", "Cu", "Cu", "Cu", "Cu", "Cu", "Cu", "Cu", "Cu", "Cu", "Cu", "Cu", "Cu", "Cu", "Cu", "Cu", "Cu", "Cu", "Cu", "Cu", "Cu", "Cu", "Cu", "Cu", "Cu", "Cu", "Cu", "Cu", "Cu", "Cu", "Cu", "Cu", "Cu", "Cu", "Cu", "Cu", "Cu", "Cu", "Cu", "Cu", "Cu", "Cl"], "positions": [[-1.454, 2.518, 2.0], [-1.454, 5.035, 2.0], [-3.634, 6.294, 2.0], [0.727, 1.259, 2.0], [0.727, 3.776, 2.0], [2.907, 0.0, 2.0], [2.907, 2.518, 2.0], [2.907, 5.035, 2.0], [0.727, 6.294, 2.0], [5.087, 1.259, 2.0], [5.087, 3.776, 2.0], [7.267, 0.0, 2.0], [-0.727, 1.259, 4.056], [-0.727, 3.776, 4.056], [-2.907, 5.035, 4.056], [1.454, 0.0, 4.056], [1.454, 2.518, 4.056], [-0.727, 6.294, 4.056], [3.634, 1.259, 4.056], [3.634, 3.776, 4.056], [1.454, 5.035, 4.056], [5.814, 0.0, 4.056], [5.814, 2.518, 4.056], [3.634, 6.294, 4.056], [0.002, 0.002, 6.108], [0.0, 2.517, 6.113], [-2.177, 3.774, 6.109], [-2.176, 6.29, 6.117], [2.177, 1.26, 6.109], [0.0, 5.032, 6.109], [4.36, 0.002, 6.11], [4.355, 2.519, 6.117], [2.177, 3.775, 6.109], [2.183, 6.299, 6.112], [6.541, 1.261, 6.108], [4.362, 5.036, 6.11], [-3.631, 6.299, 8.167], [0.723, 1.267, 8.199], [-1.446, 2.519, 8.199], [-1.445, 5.021, 8.196], [2.908, 0.006, 8.163], [0.722, 3.769, 8.198], [0.726, 6.292, 8.155], [5.09, 1.263, 8.167], [2.89, 2.518, 8.196], [2.906, 5.034, 8.155], [7.277, 0.017, 8.193], [5.092, 3.78, 8.162], [-2.918, 5.032, 10.208], [1.467, -0.03, 10.198], [-0.758, 1.207, 10.283], [-0.758, 3.811, 10.295], [-0.727, 6.297, 10.204], [1.495, 2.51, 10.295], [1.462, 5.051, 10.194], [5.802, -0.008, 10.204], [3.635, 1.248, 10.208], [3.635, 3.778, 10.204], [3.632, 6.28, 10.204], [5.776, 2.514, 10.198], [-0.004, 2.515, 12.126]], "held_atoms": [0, 1, 2, 3, 4, 5, 6, 7, 8, 9, 10, 11, 12, 13, 14, 15, 16, 17, 18, 19, 20, 21, 22, 23], "kicked_atoms": [50, 60], "direction_of_the_kick": [0, 0, 1], "moves_of_over_0.2_Å_by_the_end_of_the_trial_at_4.85_eV": {"Cu 50": [0.13, 0.23, 3.88], "Cl 60": [-0.45, -0.77, 4.04]}}, "run_times": ["r²SCAN relaxation in VASP (61 atoms): 951 s on 32 vCPUs (AMD EPYC).", "single point in VASP (r²SCAN), 6 runs (59 to 61 atoms): 227 to 1,074 s each on 32 vCPUs (AMD EPYC, Intel Xeon).", "single points of a free atom or molecule in VASP, in several spin states (r²SCAN), 3 runs (2 atoms): 94 to 139 s each on 16 vCPUs (AMD EPYC, Intel Xeon).", "a leg of a r²SCAN trajectory in VASP, 8 runs (61 atoms): 1,034 to 4,894 s each on 32 vCPUs (AMD EPYC, Intel Xeon).", "single points in VASP (r²SCAN, r²SCAN+rVV10, PBEsol, RPBE), 2 runs (59 to 61 atoms): 452 to 508 s each on 32 vCPUs (Intel Xeon).", "single points of a free atom or molecule in VASP, in several spin states (r²SCAN, r²SCAN+rVV10, PBEsol, RPBE) (2 atoms): 163 s on 16 vCPUs (AMD EPYC).", "r²SCAN single point in VASP, with Bader's charges by critic2 (61 atoms): 220 s on 32 vCPUs (AMD EPYC)."]}